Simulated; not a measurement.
{"formula": "Zr2Rh2Cu2InAl", "space_group": "P-4m2", "property": "plasma frequency and Fermi velocity", "method": {"name": "r²SCAN", "program": "The DFT code and BoltzTraP2 26.3.1", "known_error": "In our tests on 28 metals, its plasma frequencies missed the measured ones by 13% in the median and were mostly too high, most of all in the magnets Fe and FeSn, at 1.7 and 2.6 times the measured."}, "notes": ["BoltzTraP2 interpolated the bands from 165 irreducible k-points. The sums over the Fermi surface are at 300 K, without spin–orbit coupling. The plasma frequency is Drude's, unscreened. All electrons are taken to have one mean free path λ, which isn't calculated. Correlations that make electrons heavier are left out."], "values": {"plasma_frequency_eV": 3.84, "rms_fermi_velocity_1e5_m_per_s": 3.75, "resistivity_times_mean_free_path_1e-16_ohm_m2": 12.9}, "structure": {"cell": {"a": 4.482, "c": 6.411}, "sites": [["Zr", "1a", 0, 0, 0], ["Zr", "1c", 0.5, 0.5, 0.5], ["Rh", "2g", 0, 0.5, 0.2673], ["Cu", "2g", 0, 0.5, 0.7343], ["In", "1b", 0.5, 0.5, 0], ["Al", "1d", 0, 0, 0.5]], "relaxed_in": "r²SCAN", "starting_structure": "a calculated one from the Open Quantum Materials Database"}, "ground_state": {"method": "r²SCAN", "program": "dft", "energy_above_hull_meV_per_atom": 72, "magnetic_order": "none"}, "notes_on_the_results": {"notes": ["On their own k-mesh, these sums have 0.65 states per eV and atom at the Fermi level.", "The resistivity times λ is 12.6 × 10⁻¹⁶ Ω m² in the ab plane and 13.4 along c, with a harmonic mean of 12.9."]}, "run_times": {"this_property": ["r²SCAN single point with band energies, 2 runs (8 atoms, 360 k-points): 22 s (bands at 72 k-points) and 32 s (bands at 165 k-points) on 4 vCPUs (AMD EPYC).", "r²SCAN single point with band energies (8 atoms, 360 k-points, bands at 320 k-points): 20 s on 16 vCPUs (AMD EPYC).", "BoltzTraP2, band interpolation and Boltzmann transport, 2 runs (8 atoms, 6 bands): 5 s (72 irreducible k-points) and 5 s (165 irreducible k-points) on 4 vCPUs (AMD EPYC).", "Together these used 9.6 vCPU-minutes."]}}